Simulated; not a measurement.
{"material": "amorphous Zr₉₂La₈ oxynitride with 12% N", "nominal_atomic_percent": {"La": 2.81, "N": 7.79, "O": 57.11, "Zr": 32.29}, "how_its_cells_were_made": "The learned potential PET-MAD-S 1.6 cooled 6 melts of about 99 atoms (starting temperature 3700 to 4200 K) at 82 to 93 K/ps, with its pressure corrected to DFT's, to 45% of their starting temperature, and then to 300 K in a few ps. VASP, in r²SCAN+rVV10 without spin, then relaxed each glass's atoms and volume at 0 K. Springs kept the hot anions from pairing. So fast a quench leaves more disorder than a real glass has, and the composition may really crystallise or unmix.", "cells": 6, "density": {"method": "The volume that VASP's r²SCAN+rVV10 gave after the learned potential's quench.", "known_error": "It was 4% from the measured density (root mean square) in 45 oxide glasses and dense films.", "g_per_cm3": 5.64}, "thermal_conductivity": {"method": "Calculated by the harmonic theory of Allen and Feldman, in r²SCAN+rVV10 without spin, by our plane-wave PAW DFT code. That relaxed each cell's atoms again at its volume, to 0.003 eV/Å, and found its force constants by perturbation theory, at 500 eV and Γ. They were interpolated to 4×4×4 wavevectors, with the long-ranged forces of the Born charges. A mode's diffusivity sums its couplings to the others by the heat flux, and we gave that sum's delta function a Gaussian's standard deviation of 1.1 to 1.2 meV, which is four spacings of the lower half of the modes. The modes have Bose–Einstein statistics, and the structure is frozen at every temperature. Anharmonicity, the long free paths of sound waves, any electrons' heat and a film's interfaces are left out.", "known_error": "It usually reads low, and it failed its check on films. For about 55 bulk oxide glasses at room temperature, it gave a median 0.8 of the measured value, and 0.65 to 1.1 for eight in ten. About a quarter of those were measured as diffusivities, which we multiplied by our own heat capacities. For 19 oxide and nitride films the median was 0.8 too, but that range was 0.5 to 1.6, and it predicted the changes between one laboratory's films no better than assuming none. In–Zn and In–Ga–Zn oxides read 0.45 to 0.75, and no oxide of Hf or Zr could be checked. Other temperatures are nearly unchecked, and the cold values can be much lower still, as Si₃N₄'s was at 100 K.", "numerical_tests": "In tests on three to fourteen oxide cells each, other k-points, a higher cutoff or HSE06 moved the value at 300 K by under 2%. Twice the atoms moved Al₂O₃'s by 2%, and SiO₂'s by −1 ± 8%. VASP's force constants, with our own sum, agreed within 3% in two cells.", "at_300_k_w_per_m_k": 0.998, "its_standard_error_over_the_cells": 0.01, "by_cell_at_300_k_w_per_m_k": {"1": 0.95, "2": 1.02, "3": 0.979, "4": 1.02, "5": 0.998, "6": 1.02}, "thermal_diffusivity_at_300_k_mm2_per_s": 0.403, "by_temperature_w_per_m_k": {"100 K": 0.483, "150 K": 0.687, "200 K": 0.831, "250 K": 0.93, "300 K": 0.998, "400 K": 1.08, "500 K": 1.13, "600 K": 1.15}}, "minimum_thermal_conductivity": {"method": "Cahill and Pohl's formula, for comparison, with the speeds of sound from Voigt's averages of VASP's r²SCAN+rVV10 elastic constants. For those a learned potential proposed how the ions follow a strain.", "known_error": "For about 75 oxides and nitrides, the value at 300 K was a median 1.0 times the measured one, and 0.7 to 1.6 for eight in ten. Such cells' Young's moduli average about a fifth under the measured ones, so the speeds are probably a tenth low.", "longitudinal_and_transverse_speeds_km_per_s": [5.97, 3.07], "at_300_k_w_per_m_k": 1.1, "at_high_temperature_w_per_m_k": 1.2}, "thermodynamics": {"method": "Our harmonic sums over the same r²SCAN+rVV10 modes of our DFT code, at constant volume.", "known_error": "They weren't checked against measurements. They leave out anharmonicity, expansion, the glass transition and the configurational entropy.", "heat_capacity_j_per_g_k": {"100 K": 0.171, "150 K": 0.269, "200 K": 0.344, "250 K": 0.399, "300 K": 0.438, "400 K": 0.488, "500 K": 0.515, "600 K": 0.531}, "vibrational_entropy_at_300_k_j_per_k_and_mole_of_atoms": 19.2, "zero_point_energy_mev_per_atom": 67.0}, "vibrations": {"method": "Our sums over the same harmonic r²SCAN+rVV10 modes and Allen–Feldman diffusivities of our DFT code, with the cells pooled. A participation ratio is 1 where all atoms share a mode's energy equally.", "known_error": "They weren't checked against measurements. In four cells of various glasses, VASP's wavenumbers agreed within about 5 cm⁻¹ (root mean square). So small a cell describes the lowest band poorly, and overstates a localised mode's participation ratio.", "columns": ["per cent of the modes", "their mean diffusivity in mm²/s", "per cent of the conductivity at 300 K", "their mean participation ratio at Γ", "per cent of the infrared intensity at Γ, by the Born charges of every cell"], "by_wavenumber_per_cm": {"0 to 50": [1.1, 1.184, 4.2, 0.13, 0.1], "50 to 100": [5.7, 0.622, 11.3, 0.25, 1.1], "100 to 150": [9.1, 0.516, 14.7, 0.3, 1.9], "150 to 200": [9.3, 0.476, 13.5, 0.36, 4.0], "200 to 250": [9.1, 0.426, 11.5, 0.41, 7.3], "250 to 300": [9.0, 0.373, 9.4, 0.44, 11.2], "300 to 350": [8.5, 0.335, 7.6, 0.43, 17.5], "350 to 400": [8.0, 0.329, 6.5, 0.41, 15.3], "400 to 450": [7.7, 0.338, 6.0, 0.39, 14.2], "450 to 500": [7.5, 0.312, 5.0, 0.36, 10.0], "500 to 550": [7.0, 0.276, 3.8, 0.34, 6.9], "550 to 600": [5.3, 0.253, 2.4, 0.29, 4.1], "600 to 650": [2.9, 0.224, 1.1, 0.27, 1.9], "650 to 700": [3.6, 0.27, 1.4, 0.29, 1.6], "700 to 750": [3.6, 0.247, 1.2, 0.22, 1.2], "750 to 800": [1.9, 0.16, 0.3, 0.11, 1.1], "800 to 850": [0.5, 0.063, 0.0, 0.05, 0.4], "850 to 900": [0.2, 0.073, 0.0, 0.03, 0.2]}}, "dielectric_response": {"method": "Perturbation theory in r²SCAN+rVV10 by our DFT code, on a shifted 2×2×2 mesh, with the ions' part from the harmonic modes at Γ. One soft mode can dominate that part in a cell, so these are medians over every cell.", "known_error": "These weren't themselves checked against measurements. In 356 oxide cells both constants were a median 2% above those of a method in VASP, whose static constant erred by about 25% against measured oxides. That one was 1.6 to 1.8 times too high for five of nine films with much La or Zr, and only 0.4 to 0.6 of the four highest measured constants, those of Nb₂O₅, SrTa₂O₆, LaLuO₃ and a bismuth borate.", "electronic_dielectric_constant": 5.19, "static_dielectric_constant": 25.9, "mean_born_charges_e": {"La": 4.43, "N": -3.29, "O": -2.66, "Zr": 5.12}}, "run_times": ["r²SCAN+rVV10 relaxation, perturbation theory with a field and Allen–Feldman sums in our DFT code, 6 runs (97 to 102 atoms): 554 to 707 s each on 16 vCPUs (AMD EPYC)."]}